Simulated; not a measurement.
{"formula": "HoCuGe", "space_group": "P6_3/mmc", "property": "Bader charges", "method": {"name": "r²SCAN, with Bader's analysis of the density", "program": "our DFT code", "known_error": "In our tests on ten compounds of lanthanides with 4f in the core, our DFT code's charge on the lanthanide was 0.03 to 0.08 e higher than VASP's, and no other element's differed by more."}, "notes": ["A Bader charge is not an oxidation state: in a salt it's usually smaller, and in an alloy it also counts how the atoms share the space.", "Our own script averages the atoms' charges, and gives any maximum of the density on a bond between two like atoms of a non-metal or metalloid to those atoms.", "Electrons between the atoms, as in an electride, count as an atom's unless the density has a maximum there.", "The remaining notes are on the crystal's structure and ground state.", "Ho is calculated as trivalent, with its 4f electrons held in the core, so their moment and levels are left out. Its PAW file is pslibrary's, regenerated with an added f projector that was set by agreement with VASP."], "values": {"mean_charges_e": {"Ho": 1.64, "Cu": -0.47, "Ge": -1.17}, "mean_basin_volumes_Å3": {"Ho": 16.2, "Cu": 16.4, "Ge": 23.4}}, "structure": {"cell": {"a": 4.169, "c": 7.443}, "sites": [["Ho", "2a", 0, 0, 0], ["Cu", "2c", "1/3", "2/3", 0.25], ["Ge", "2d", "1/3", "2/3", 0.75]], "relaxed_in": "r²SCAN", "starting_structure": "a calculated one from the Materials Project"}, "ground_state": {"method": "r²SCAN", "program": "our DFT code", "energy_above_hull_meV_per_atom": 0, "magnetic_order_without_4f_moments": "none"}, "run_times": {"this_property": ["Our DFT code, r²SCAN single point with Bader charges (6 atoms, 1,008 k-points): 18 s on 4 vCPUs (AMD EPYC)."]}}